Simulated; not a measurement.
{"formula": "C4SBr4", "space_group": "Pc", "property": "effective masses", "method": {"name": "r²SCAN+rVV10 without spin–orbit coupling or phonons, as the bare bands' conductivity masses, averaged over each edge's carriers at 300 K", "program": "The DFT code and BoltzTraP2 26.3.1"}, "notes": ["A carrier's mass is the harmonic mean over directions.", "The distance to the next band is the least at one k-point, among the states within 0.1 eV of the edge.", "Values are capped at 50 mₑ. A heavier mass is only rough, and the interpolation's noise can make it far too light.", "Coordinates of k are in the reciprocal axes of the conventional cell.", "The remaining notes are on the crystal's structure and ground state.", "In a crystal of molecules, the gap in r²SCAN+rVV10 was typically 35 to 45% narrower than by G₀W₀ in our tests."], "caution": "Some of these results are doubtful; see the notes after them.", "values": {"electron_mass_mₑ": 1.1, "electron_masses_by_direction_mₑ": {"at 2° from the normal to the bc plane": 0.54, "at 2° from c": 1.5, "along b": 6.2}, "electron_density_of_states_mass_mₑ": 1.6, "effective_density_of_conduction_states_at_300_K_per_cm3": 5e+19, "conduction_bottom_at": "Γ", "distance_to_the_next_conduction_band_eV": 0.15, "hole_mass_mₑ": 6.0, "hole_masses_by_direction_mₑ": {"along b": 2.2, "at 7° from the normal to the bc plane": 39, "at 7° from c": "over 50"}, "hole_density_of_states_mass_mₑ": 11, "effective_density_of_valence_states_at_300_K_per_cm3": 8.7e+20, "valence_top_at": "near k = (0.28, 0, −0.18)", "distance_to_the_next_valence_band_eV": 0.0}, "structure": {"cell": {"a": 8.757, "b": 3.934, "c": 12.361, "beta": 111.85}, "sites": [["C", "2a", 0, 0.1493, 0], ["C", "2a", 0.0632, 0.2955, 0.1082], ["C", "2a", 0.2388, 0.3019, 0.1536], ["C", "2a", 0.3023, 0.1619, 0.078], ["S", "2a", 0.1514, 0.018, 0.9525], ["Br", "2a", 0.3693, 0.477, 0.2995], ["Br", "2a", 0.5221, 0.1264, 0.0957], ["Br", "2a", 0.7806, 0.0823, 0.9052], ["Br", "2a", 0.9331, 0.468, 0.1859]], "relaxed_in": "r²SCAN+rVV10", "starting_structure": "a calculated one from the Materials Cloud three-dimensional crystals database, as copied in the data set Massive Atomic Diversity"}, "ground_state": {"method": "r²SCAN+rVV10", "program": "dft", "energy_above_hull_meV_per_atom": 286, "magnetic_order": "none"}, "notes_on_the_results": {"notes": ["The valence band comes within 0.02 eV of its top at Γ too.", "Holes, whose edge lies at a point near k = (0.28, 0, −0.18): 2.16 mₑ along b, 39.1 at 7° from the normal to the bc plane and 81 at 7° from c, with a harmonic mean of 5.98. Their band comes within 0.02 eV of that edge at Γ, where the gap counts as direct. Their density-of-states mass, with all bands and valleys, is 10.6 mₑ. At the edge's own wavevector, the next band lies 0.03 eV lower. Among the states within 0.1 eV of the edge, that vertical distance falls to zero."], "on_the_method": {"known_error": "We have no test on crystals of molecules or on bands as narrow as its holes', whose masses depend strongly on the functional, and whose real carriers often hop as small polarons."}}, "run_times": {"this_property": ["r²SCAN+rVV10 single point with band energies, 5 runs (18 atoms, 24 k-points): from 17 s (bands at 44 k-points) to 36 s (bands at 320 k-points) on 16 vCPUs, summing to 2.4 min.", "r²SCAN+rVV10 single point with band energies (18 atoms, 24 k-points, bands at 1 k-point): 7 s on 4 vCPUs (AMD EPYC).", "BoltzTraP2, band interpolation and Boltzmann transport (18 atoms, 5 bands, 552 irreducible k-points): 4 s on 4 vCPUs (AMD EPYC).", "Together these used 39 vCPU-minutes."]}}